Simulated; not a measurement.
{"formula": "RbLiZnTe2", "space_group": "I-4m2", "property": "spin–orbit splittings at the band edges", "method": {"name": "r²SCAN with spin–orbit coupling", "program": "dft", "known_error": "In our tests on 11 semiconductors with no atom heavier than tellurium, r²SCAN's split-off energies were typically 5% under the measured ones (in Carrier and Wei, arXiv:cond-mat/0403409), while its gaps are usually too narrow, and its spin splittings have had only one test against measurement (Sakano et al., arXiv:1205.3005)."}, "notes": ["The bands, and so the gap, were made self-consistent with spin–orbit coupling, with no atom moved.", "The remaining notes are on the crystal's structure and ground state.", "The gap in r²SCAN+rVV10 is typically 20 to 30% too narrow, by our tests.", "With spin–orbit coupling a gap in r²SCAN+rVV10 is usually too narrow, so it needn't be nearer the real one than the gap without."], "structure": {"cell": {"a": 4.4, "c": 15.03}, "sites": [["Rb", "2a", 0, 0, 0], ["Li", "2c", 0, 0.5, 0.25], ["Zn", "2d", 0, 0.5, 0.75], ["Te", "4e", 0, 0, 0.3559]], "relaxed_in": "r²SCAN+rVV10", "starting_structure": "a calculated one, made by putting other elements into a structure from the Materials Project or the Crystallography Open Database and relaxing it with the learned potential PET-OMat"}, "values": {"r²SCAN_gap_without_the_coupling_eV": 2.12, "r²SCAN_gap_with_the_coupling_eV": 1.87, "valence_top_at": "Γ", "conduction_bottom_at": "Γ", "valence_spin_splitting_meV": 0, "valence_spin_splitting_coefficient_α_eV_Å": 0.06, "conduction_spin_splitting_meV": 0, "conduction_spin_splitting_coefficient_α_eV_Å": 0.21}, "ground_state": {"method": "r²SCAN+rVV10", "program": "dft", "energy_above_hull_meV_per_atom": 0, "magnetic_order": "none"}, "notes_on_the_results": {"notes": ["Without the coupling, neither edge is a threefold level that lies clear of the other bands, so no split-off energy is given.", "Spins at the valence edge: the band's two branches lie within 1 meV of each other. Near Γ they part by 2αk, with a linear coefficient α of 0.06 eV Å across [0 0 1] and next to nothing along it. The two branches carry next to no spin.", "Spins at the conduction edge: the band's two branches lie within 1 meV of each other. Near Γ they part by 2αk, with a linear coefficient α of 0.21 eV Å across [0 0 1] and next to nothing along it. The spins turn the opposite way to k as k goes round the point, in Dresselhaus's pattern. Their component along any one axis makes up at most 50% of their squared length, with each direction of k weighted by its splitting squared. Rashba's pattern makes up 0% of the spins' squared length, with the same weights."]}, "run_times": {"this_property": ["r²SCAN single point, 2 runs (5 atoms): 4 s (75 k-points) and 8 s (288 k-points) on 4 vCPUs (Intel Xeon).", "r²SCAN single point with band energies, 6 runs (5 atoms, 75 k-points): from 4 s (bands at 6 k-points) to 9 s (bands at 55 k-points) on 4 vCPUs, summing to 36 s.", "r²SCAN+SOC single point with band energies (5 atoms, 75 k-points, with a search for the band edges over many further k-points): 9 s on 16 vCPUs (AMD EPYC).", "Together these used 5.6 vCPU-minutes."]}}